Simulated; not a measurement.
{"formula": "In2TeO6", "space_group": "P321", "property": "Seebeck coefficient against doping and temperature", "of": {"carriers": "holes"}, "method": {"name": "Boltzmann equation at a constant relaxation time, on r²SCAN's bands with spin–orbit coupling", "program": "The DFT code and BoltzTraP2 26.3.1", "known_error": "In our only tests with gaps over 1 eV in r²SCAN, on three oxides and TiCoSb, whose gaps reach 2.2 eV, it fell short of all 14 measured coefficients, typically by a third."}, "notes": ["BoltzTraP2 interpolated the bands from 52 k-points that symmetry leaves distinct, and misses further points near the edges by about 4 meV.", "Each mass is that of one parabolic band with as many holes and the same conductivity or Seebeck coefficient.", "The values without an axis are for grains of all orientations side by side.", "While one sign of carrier conducts, the coefficient depends on how the relaxation time changes with energy, and not on its length. The second set of values has scattering in proportion to the density of states, which in doped crystals missed measurements by more, nearly always falling short, and sometimes had the wrong sign.", "Doping only moves the Fermi level in the static crystal's bands, which is crude at 10²¹ per cm³. Phonon drag and polarons are left out, and whether the crystal can be so doped or so heated isn't calculated.", "The remaining notes are on the crystal's structure and ground state.", "The gap of an oxide of Zn, Cd, In or tetravalent Sn in r²SCAN is often half the real one."], "caution": "Some of these results are doubtful; see the notes after them.", "structure": {"cell": {"a": 8.923, "c": 4.845}, "sites": [["In", "3e", 0.3698, 0, 0], ["In", "3f", 0.7065, 0, 0.5], ["Te", "1a", 0, 0, 0], ["Te", "2d", "1/3", "2/3", 0.4913], ["O", "6g", 0.0864, 0.2059, 0.2194], ["O", "6g", 0.1285, 0.5887, 0.2677], ["O", "6g", 0.2206, 0.46, 0.7148]], "relaxed_in": "r²SCAN", "starting_structure": "a calculated one from the Materials Project"}, "values": {"net_doping_per_cm3": [1e+18, 1e+19, 1e+20, 1e+21], "seebeck_coefficient_microvolt_per_K": {"300 K": [788, 589, 392, 198], "600 K": [843, 645, 446, 248], "900 K": [871, 672, 474, 275]}, "seebeck_coefficient_with_scattering_by_density_of_states_microvolt_per_K": {"300 K": [726, 528, 332, 154], "600 K": [820, 622, 424, 230], "900 K": [859, 662, 463, 266]}, "seebeck_coefficient_by_axis_microvolt_per_K": {"a": {"300 K": [772, 574, 377, 187], "600 K": [849, 651, 452, 256], "900 K": [884, 685, 487, 289]}, "c": {"300 K": [797, 599, 401, 204], "600 K": [840, 641, 442, 243], "900 K": [862, 664, 466, 266]}}, "conductivity_over_relaxation_time_1e18_per_ohm_m_s": {"300 K": [0.0041, 0.041, 0.4, 3.7], "600 K": [0.0027, 0.027, 0.27, 2.5], "900 K": [0.002, 0.02, 0.2, 1.9]}, "conductivity_over_relaxation_time_by_axis_1e18_per_ohm_m_s": {"a": {"300 K": [0.0023, 0.023, 0.23, 2.0], "600 K": [0.0015, 0.015, 0.15, 1.4], "900 K": [0.0012, 0.012, 0.12, 1.1]}, "c": {"300 K": [0.0075, 0.075, 0.74, 7.1], "600 K": [0.0051, 0.051, 0.5, 4.8], "900 K": [0.0037, 0.037, 0.37, 3.5]}}, "fermi_level_below_the_valence_band_top_eV": {"300 K": [-0.18, -0.12, -0.06, 0.01], "600 K": [-0.41, -0.29, -0.17, -0.05], "900 K": [-0.66, -0.48, -0.3, -0.12]}, "conductivity_mass_in_electron_masses": {"300 K": [7.0, 7.0, 7.0, 7.6], "600 K": [11, 11, 11, 11], "900 K": [14, 14, 14, 15]}, "seebeck_mass_in_electron_masses": {"300 K": [9.8, 9.8, 9.7, 9.4], "600 K": [7.5, 7.5, 7.5, 7.2], "900 K": [6.2, 6.2, 6.2, 6.0]}, "highest_power_factor_over_relaxation_time_1e10_W_per_m_K2_s": {"300 K": 14, "600 K": 16, "900 K": 15}, "doping_at_that_power_factor_per_cm3": {"300 K": 1e+21, "600 K": 1e+21, "900 K": 1e+21}, "seebeck_coefficient_at_that_power_factor_microvolt_per_K": {"300 K": 198, "600 K": 248, "900 K": 275}, "gap_of_these_bands_eV": 2.05}, "ground_state": {"method": "r²SCAN", "program": "dft", "energy_above_hull_meV_per_atom": 0, "magnetic_order": "none"}, "notes_on_the_results": {"notes": ["The holes are so heavy that they may hop rather than move in bands, which the calculation assumes.", "The bands have a gap of 2.05 eV, against a gap of 2.05 eV without spin–orbit coupling.", "Within 0.3 eV of their top, the valence bands have maxima at a point near k = (0, 0, 0.27) (2 valleys), at Γ (one valley, 0.02 eV lower), at a point near k = (0.29, 0, 0.29) (2 valleys, in one spin–orbit branch, 0.06 eV lower), at a point near k = (0, 0, 0.12) (2 valleys, in one spin–orbit branch, 0.06 eV lower) and further off at other points. Here k is in the reciprocal axes of the conventional cell. Valleys with a barrier of under 15 meV between them count as one. Where the coupling parts the spins, a valley that is named for a point may lie beside it.", "The highest power factor is sought among the dopings of 10¹⁷ to 10²¹ per cm³ that give the coefficient the carriers' own sign, and leave the Fermi level within 0.5 eV of the gap. At 300, 600 and 900 K it is still rising at one of those limits.", "The remaining notes are on the crystal's structure and ground state.", "An estimate puts this formula's other structure higher. It rests on a stored DFT result in the DFT code's r²SCAN+rVV10, shifted by a fit to the scale of the DFT code's r²SCAN. Only the shift depends on a structure that a learned potential relaxed."]}, "run_times": {"this_property": ["r²SCAN+SOC single point with band energies, 3 runs (27 atoms, 36 k-points): from 28 s (bands at 12 k-points) to 53 s (bands at 48 k-points) on 16 vCPUs (AMD EPYC), summing to 1.9 min.", "BoltzTraP2, band interpolation and Boltzmann transport (27 atoms, 40 bands, 52 irreducible k-points): 7 s on 4 vCPUs (AMD EPYC).", "BoltzTraP2, band interpolation and search for valleys (27 atoms, 40 bands, 52 irreducible k-points): 3 s on 4 vCPUs (AMD EPYC).", "Together these used 32 vCPU-minutes."]}}